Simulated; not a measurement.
{"formula": "GeSi3", "space_group": "P-4m2", "property": "a dopant's or impurity's charge states, levels and formation energy", "of": {"defect": "Ir on Ge's site"}, "series": ["Guests on Ge's site in GeSi3 (P-4m2)", "Ir on Ge's site in different crystals"], "results": {"r²SCAN": {"method": {"name": "r²SCAN supercell at one k-point, searched from several starting structures in PBEsol, corrected for its size, and set against HSE06's band edges, with the energies of the states that are stable or nearly so from a larger supercell of 96 atoms at four k-points", "program": "VASP 6.6.1 for the supercells and the alignment of the band edges, and our DFT code for the host's permittivities, gap in HSE06 and competing phases, with our own scripts for the search, the relaxations and the size correction", "known_error": "As it's run here, against 33 measured levels of 4d and 5d metals on a site (21 in Si or Ge), this method was 0.18 eV off on average, or 14% of the gap (35% at worst), and mostly too high, where guessing mid-gap is 26% off. Any that it didn't find in the gap (5) count as at its edge. That passed our mark. For impurities of all sorts it missed our pass mark in Ge, since it lacked over a fifth of the levels and it often mistook the change from one guest to another: 29 levels were 24% of the gap off on average, and mostly too high. The tests of the method as it's run here weren't blind: the calculation, and our rules for which values count, were refined after results on those cases had been seen, though nothing was fitted to them. Formation energies were checked only for 8 interstitial 3d metals in Si, and were 0.43 eV (16%) from measured ones on average, and mostly too low.", "formation_energies": "They are VASP's, all raised by 0.01 eV, which is our DFT code's difference from it on single points at a charge of +1, each with its own elements. That is because VASP's PAW files here are lighter."}, "values": {"host_band_gap_in_HSE06_eV": 0.92, "stable_charges": [1, 0, -1], "transition_levels": [{"charges": "+1/0", "above_valence_band_eV": 0.5, "below_conduction_band_eV": 0.42}, {"charges": "0/-1", "above_valence_band_eV": 0.84, "below_conduction_band_eV": 0.08}], "formation_energy_with_fermi_level_at_valence_band_top_eV": {"+1": 1.66, "0": 2.16, "-1": 3.0, "-2": 4.45}, "formation_energy_with_fermi_level_in_mid_gap_eV": 2.12, "growth_for_these_energies": {"favours_the_defect": "most", "chemical_potentials_from_elements_at_0_K_eV": {"Ir": -1.78, "Ge": 0.0}, "in_equilibrium_with": ["the phases into which the crystal would decompose, in its place", "elemental Ge", "elemental Si", "solid Ir₃Si₅ from the Materials Project"]}, "unpaired_electrons": {"+1": 0, "0": 1, "-1": 0}}, "bader_charges": {"method": "Bader's partition of r²SCAN's density in our DFT code, on VASP's structures and spins, in units of e. They are usually much smaller than formal charges.", "doubt": "For this defect, or for many in silicon, our DFT code warned of the partition, or left some electrons in basins without a nucleus. So all these charges may be far off.", "by_the_cell's_charge": {"+1": {"guest": -1.95, "atom_that_it_replaces": -0.38, "nearest_neighbours": [{"element": "Si", "count": 4, "mean_charge": 0.58, "in_the_perfect_crystal": 0.17}]}, "0": {"guest": -2.13, "atom_that_it_replaces": -0.38, "nearest_neighbours": [{"element": "Si", "count": 4, "mean_charge": 0.64, "in_the_perfect_crystal": 0.17}]}, "−1": {"guest": -2.18, "atom_that_it_replaces": -0.38, "nearest_neighbours": [{"element": "Si", "count": 4, "mean_charge": 0.67, "in_the_perfect_crystal": 0.17}]}}}, "second_code": {"method": "Our DFT code repeated the stable states in r²SCAN as single points on VASP's structures and spins, with its own PAW files and its own energies of the elements. It then searched each for a lower electronic state, with the spin free and the atoms held. The structures, the band edges, any change in a larger supercell and any hydrogen-like estimate are taken from the first calculation, so those aren't checked.", "levels_above_valence_band": {"(+1/0)": {"VASP_eV": 0.5, "dft_eV": 0.51, "difference_as_percent_of_the_gap": 0.4}, "(0/−1)": {"VASP_eV": 0.84, "dft_eV": 0.84, "difference_as_percent_of_the_gap": 0.1}}, "formation_energy_from_the_elements_in_mid_gap": {"VASP_eV": 0.33, "dft_eV": 0.34, "difference_as_percent": 2.7}, "search_by_charge": {"+1": "It found no state more than 0.05 eV lower.", "0": "It found no state more than 0.05 eV lower.", "−1": "It found no state more than 0.05 eV lower."}}, "g0w0": {"method": "Our DFT code ran G₀W₀ from r²SCAN, without spin–orbit coupling, on the host's own cell, with a k-mesh of 4×4×3, and on the defect's closed shells, with the supercell's 48 sites and one k-point. A closed shell's quasiparticle gives the level with the atoms held, and our own code corrects that for the cell's size, taking its charge as a point. VASP's energy of the relaxation that follows is added where an electron leaves, and subtracted where one arrives. A level that takes several electrons at once is the mean of its steps. These levels weren't converged in the cell's size or checked against measurements, and a d or f level can depend strongly on the functional from which G₀W₀ starts.", "host's_gap_eV": 1.05, "levels": {"(+1/0)": {"r²SCAN's_level_as_percent_of_HSE06's_gap": 54, "G₀W₀'s_level_above_its_valence_band_eV": 0.5, "as_percent_of_its_gap": 48, "steps": [{"from_charge": 1, "to_charge": 0, "G₀W₀'s_level_with_the_atoms_held_eV": 0.58, "r²SCAN's_relaxation_energy_eV": 0.12, "change_in_a_larger_supercell_eV": 0.04}]}, "(0/−1)": {"r²SCAN's_level_as_percent_of_HSE06's_gap": 91, "G₀W₀'s_level_above_its_valence_band_eV": 0.89, "as_percent_of_its_gap": 85, "steps": [{"from_charge": -1, "to_charge": 0, "G₀W₀'s_level_with_the_atoms_held_eV": 0.76, "r²SCAN's_relaxation_energy_eV": 0.1, "change_in_a_larger_supercell_eV": 0.04}]}}}}, "HSE06": {"method": {"name": "HSE06 supercell at one k-point, with the atoms relaxed from where r²SCAN left them after a search in PBEsol, and corrected for its size, with r²SCAN's changes of energy in a larger supercell of 96 atoms at four k-points", "program": "Our DFT code, after the semilocal runs in VASP 6.6.1, with our own scripts for the search, the relaxations and the size correction", "known_error": "As it's run here, against 33 measured levels of 4d and 5d metals on a site (21 in Si or Ge), this method was 0.12 eV off on average, or 10% of the gap (32% at worst), and mostly too high, where guessing mid-gap is 26% off. Any that it didn't find in the gap (6) count as at its edge. That passed our mark. For impurities of all sorts it missed our pass mark in Ge, since it lacked over a fifth of the levels and it often mistook the change from one guest to another: 30 levels were 24% of the gap off on average, and mostly too high. The tests of the method as it's run here weren't blind: the calculation, and our rules for which values count, were refined after results on those cases had been seen, though nothing was fitted to them."}, "values": {"host_band_gap_eV": 0.91, "stable_charges": [1, 0, -1], "transition_levels": [{"charges": "+1/0", "above_valence_band_eV": 0.44, "below_conduction_band_eV": 0.47}, {"charges": "0/-1", "above_valence_band_eV": 0.76, "below_conduction_band_eV": 0.15}], "capture_of_a_carrier": {"check_of_the_relaxation_energy": {"method": "r²SCAN in VASP, on its own structures, corrected for each cell's size", "in_the_first_supercell_at_one_k_point_eV": 0.13, "in_96_atoms_with_four_k_points_eV": 0.1}, "charge_before": 1, "captures": "electron", "zero_phonon_line_eV": 0.47, "relaxation_energy_eV": 0.13, "mean_phonon_energy_meV": 32, "huang_rhys_factor": 4.1, "classical_barrier_to_nonradiative_capture_eV": 0.21, "emission_peak_if_radiative_eV": 0.34, "emission_width_at_300_K_eV": 0.21}}}, "DD-RSH-CAM": {"method": {"name": "DD-RSH-CAM supercell at one k-point, with the atoms relaxed from where r²SCAN left them after a search in PBEsol, and corrected for its size, with r²SCAN's changes of energy in a larger supercell of 96 atoms at four k-points", "program": "Our DFT code, after the semilocal runs in VASP 6.6.1, with our own scripts for the search, the relaxations and the size correction", "known_error": "As it's run here, against 31 measured levels of 4d and 5d metals on a site (21 in Si or Ge), this method was 0.17 eV off on average, or 13% of the gap (32% at worst), and mostly too high, where guessing mid-gap is 25% off. Any that it didn't find in the gap (6) count as at its edge. That passed our mark. It gave no value for 2 more. For impurities of all sorts it missed our pass mark in Ge, since it lacked over a fifth of the levels and it often mistook the change from one guest to another: 30 levels were 23% of the gap off on average, and mostly too high. The tests of the method as it's run here weren't blind: the calculation, and our rules for which values count, were refined after results on those cases had been seen, though nothing was fitted to them."}, "values": {"host_band_gap_eV": 0.86, "stable_charges": [1, 0, -1], "transition_levels": [{"charges": "+1/0", "above_valence_band_eV": 0.44, "below_conduction_band_eV": 0.42}, {"charges": "0/-1", "above_valence_band_eV": 0.74, "below_conduction_band_eV": 0.12}], "capture_of_a_carrier": {"check_of_the_relaxation_energy": {"method": "r²SCAN in VASP, on its own structures, corrected for each cell's size", "in_the_first_supercell_at_one_k_point_eV": 0.14, "in_96_atoms_with_four_k_points_eV": 0.12}, "charge_before": 0, "captures": "hole", "zero_phonon_line_eV": 0.44, "relaxation_energy_eV": 0.13, "mean_phonon_energy_meV": 31, "huang_rhys_factor": 4.2, "classical_barrier_to_nonradiative_capture_eV": 0.19, "emission_peak_if_radiative_eV": 0.31, "emission_width_at_300_K_eV": 0.2}}}}, "formation_energy_from_the_elements_in_mid_gap": {"about": "The guest comes from its element at 0 K, and any atom that it replaces returns to its own, so no compound limits their chemical potentials. The Fermi level is in the middle of HSE06's gap, and each method has its own lowest charge there. The elements have r²SCAN's structures and magnetic orders in each method, but for weak moments and moves worth under 0.05 eV, and any change that r²SCAN found in a larger supercell is added in each. Unless it's noted otherwise, the r²SCAN and rev-vdW-DF2 values are VASP's, shifted by our DFT code's difference from it on single points in r²SCAN. The HSE06 value comes from the same code and supercells as its levels, with no dispersion forces. The rev-vdW-DF2 value comes from single points in VASP on r²SCAN's structures and spins, at each charge within 0.5 eV of the lowest in r²SCAN. HSE06's and rev-vdW-DF2's formation energies haven't been checked against measurements. The charge in mid-gap is +1 in r²SCAN, 0 in HSE06, +1 in rev-vdW-DF2. HSE06's value rests on elemental Ir, and a hybrid is poorly suited to a metal with partly filled d bands.", "r²SCAN": {"program": "VASP, shifted towards our DFT code", "charge": 1, "energy_eV": 0.34}, "HSE06": {"program": "our DFT code", "charge": 0, "energy_eV": 0.48, "by_charge_with_fermi_level_at_valence_band_top_eV": {"+1": 0.04, "0": 0.48, "−1": 1.24}}, "rev-vdW-DF2": {"program": "VASP, shifted towards our DFT code", "charge": 1, "energy_eV": 0.37}, "agreement": {"on_the_sign": "they agree", "spread_eV": 0.14, "spread_as_percent_of_the_mean_size": 35}}, "explaining_quantities": {"about": "These are for the first supercell, and the charges that came out stable, except those whose energy is only an estimate. Each functional relaxes from the last one's structure, and stops once it's predicted to gain under 8 meV more (16 in r²SCAN, after its first step), so distances may be a few hundredths of an Å off its own minimum, or still the last one's. One k-point can split bonds that should be equal, by as much as 6% for a soft centre in a narrow gap, and so a splitting of that size doesn't show a real distortion. A guest's move off its site may be false too. Orbitals are Kohn–Sham ones at the supercell's one k-point, which misses the band edges, and count from that functional's own valence-band top with no correction for the cell's charge, so they aren't transition levels. The nearest atoms needn't all be bonded.", "host_band_edges_on_r²SCAN's_structure_with_the_mean_potentials_aligned": {"r²SCAN": {"valence_band_top_eV": 0.0, "conduction_band_bottom_eV": 0.57}, "HSE06": {"valence_band_top_eV": -0.23, "conduction_band_bottom_eV": 0.69}}, "host_static_permittivity_in_r²SCAN_principal_values": [12.4, 12.4, 12.4], "r²SCAN": {"moments_and_shares": "within VASP's atomic spheres", "nearest_atoms_of_the_replaced_atom_Å": {"Si": [2.39, 2.39, 2.4, 2.4]}, "by_charge": {"+1": {"nearest_atoms_Å": {"Si": [2.32, 2.32, 2.34, 2.34]}, "guest_off_its_site_Å": 0.04, "largest_move_of_a_host_atom_Å": 0.11, "the_cell's_moment_μB": 0, "highest_filled_orbital": {"eV": -0.48, "percent_on_the_guest": 6}, "lowest_empty_orbital": {"eV": 0.47, "percent_on_the_guest": 39}}, "0": {"no_atom_moved_in_this_functional": true, "nearest_atoms_Å": {"Si": [2.3, 2.3, 2.31, 2.31]}, "guest_off_its_site_Å": 0.05, "largest_move_of_a_host_atom_Å": 0.17, "the_cell's_moment_μB": 1, "moment_on_the_guest_μB": 0.21, "highest_filled_orbital": {"eV": 0.22, "percent_on_the_guest": 37}, "lowest_empty_orbital": {"eV": 0.53, "percent_on_the_guest": 40}}, "-1": {"nearest_atoms_Å": {"Si": [2.3, 2.3, 2.31, 2.31]}, "guest_off_its_site_Å": 0.06, "largest_move_of_a_host_atom_Å": 0.21, "the_cell's_moment_μB": 0, "highest_filled_orbital": {"eV": 0.37, "percent_on_the_guest": 41}, "lowest_empty_orbital": {"eV": 0.99, "percent_on_the_guest": 38}}}}, "HSE06": {"moments_and_shares": "Hirshfeld's and Voronoi's, in our DFT code", "nearest_atoms_of_the_replaced_atom_Å": {"Si": [2.39, 2.39, 2.4, 2.4]}, "by_charge": {"+1": {"no_atom_moved_in_this_functional": true, "nearest_atoms_Å": {"Si": [2.32, 2.32, 2.34, 2.34]}, "guest_off_its_site_Å": 0.04, "largest_move_of_a_host_atom_Å": 0.11, "the_cell's_moment_μB": 0, "highest_filled_orbital": {"eV": -0.51, "percent_on_the_guest": 3}, "lowest_empty_orbital": {"eV": 0.83, "percent_on_the_guest": 21}}, "0": {"nearest_atoms_Å": {"Si": [2.31, 2.32, 2.32, 2.32]}, "guest_off_its_site_Å": 0.05, "largest_move_of_a_host_atom_Å": 0.16, "the_cell's_moment_μB": 1, "moment_on_the_guest_μB": 0.29, "highest_filled_orbital": {"eV": 0.24, "percent_on_the_guest": 20}, "lowest_empty_orbital": {"eV": 0.91, "percent_on_the_guest": 22}}, "-1": {"nearest_atoms_Å": {"Si": [2.29, 2.3, 2.3, 2.3]}, "guest_off_its_site_Å": 0.06, "largest_move_of_a_host_atom_Å": 0.23, "the_cell's_moment_μB": 0, "highest_filled_orbital": {"eV": 0.29, "percent_on_the_guest": 21}, "lowest_empty_orbital": {"eV": 1.37, "percent_on_the_guest": 21}}}}, "DD-RSH-CAM": {"moments_and_shares": "Hirshfeld's and Voronoi's, in our DFT code", "nearest_atoms_of_the_replaced_atom_Å": {"Si": [2.39, 2.39, 2.4, 2.4]}, "by_charge": {"+1": {"nearest_atoms_Å": {"Si": [2.3, 2.31, 2.32, 2.32]}, "guest_off_its_site_Å": 0.05, "largest_move_of_a_host_atom_Å": 0.13, "the_cell's_moment_μB": 0, "highest_filled_orbital": {"eV": -0.5, "percent_on_the_guest": 3}, "lowest_empty_orbital": {"eV": 0.81, "percent_on_the_guest": 20}}, "0": {"no_atom_moved_in_this_functional": true, "nearest_atoms_Å": {"Si": [2.3, 2.3, 2.31, 2.31]}, "guest_off_its_site_Å": 0.05, "largest_move_of_a_host_atom_Å": 0.17, "the_cell's_moment_μB": 1, "moment_on_the_guest_μB": 0.28, "highest_filled_orbital": {"eV": 0.23, "percent_on_the_guest": 18}, "lowest_empty_orbital": {"eV": 0.88, "percent_on_the_guest": 21}}, "-1": {"nearest_atoms_Å": {"Si": [2.28, 2.29, 2.29, 2.29]}, "guest_off_its_site_Å": 0.07, "largest_move_of_a_host_atom_Å": 0.24, "the_cell's_moment_μB": 0, "highest_filled_orbital": {"eV": 0.27, "percent_on_the_guest": 19}, "lowest_empty_orbital": {"eV": 1.34, "percent_on_the_guest": 19}}}}}, "structure": {"host": {"relaxed_in": "r²SCAN", "relaxed_by": "our DFT code", "cell": {"a": 3.886, "c": 5.493}, "sites": [["Ge", "1a", 0, 0, 0], ["Si", "1c", 0.5, 0.5, 0.5], ["Si", "2g", 0, 0.5, 0.2549]], "starting_structure": "an ordered model of a disordered alloy, made by putting other elements into a structure from the Materials Project or the Crystallography Open Database and relaxing it with the learned potential PET-OMat"}, "defect_in_r²SCAN": {"supercell_vectors_Å": [[-3.886, -7.771, -5.493], [3.886, -7.771, 5.493], [-7.771, 3.886, 5.493]], "the_16_nearest_atoms_from_the_guest_by_charge_Å": {"+1": [["Si", -1.86, 0.0, -1.38], ["Si", 1.86, 0.0, -1.4], ["Si", -0.02, 1.92, 1.33], ["Si", -0.02, -1.93, 1.32], ["Si", 1.93, 1.92, 2.68], ["Si", 1.93, -1.94, 2.69], ["Ge", 3.85, -0.01, -0.02], ["Si", -1.96, -1.94, 2.7], ["Si", -1.96, 1.93, 2.7], ["Ge", -3.87, 0.0, -0.01], ["Ge", 0.01, 3.89, -0.07], ["Si", 1.91, -1.95, -2.78], ["Ge", -0.01, -3.9, -0.08], ["Si", 1.92, 1.95, -2.78], ["Si", -1.93, -1.95, -2.78], ["Si", -1.92, 1.96, -2.78]], "0": [["Si", -1.81, -0.01, -1.42], ["Si", 1.77, 0.0, -1.47], ["Si", -0.05, 1.84, 1.39], ["Si", -0.06, -1.85, 1.38], ["Ge", 3.75, 0.0, -0.03], ["Ge", -0.01, 3.81, -0.04], ["Ge", -3.82, -0.01, -0.05], ["Ge", -0.05, -3.83, -0.05], ["Si", 1.9, 1.95, 2.72], ["Si", 1.89, -1.95, 2.72], ["Si", -1.99, 1.95, 2.73], ["Si", -1.99, -1.95, 2.73], ["Si", 1.9, -1.95, -2.82], ["Si", 1.91, 1.94, -2.82], ["Si", -1.95, 1.94, -2.79], ["Si", -1.95, -1.95, -2.79]], "-1": [["Si", -1.77, -0.05, -1.46], ["Si", 1.74, -0.04, -1.51], ["Si", -0.05, -1.8, 1.44], ["Si", -0.05, 1.77, 1.48], ["Ge", 3.71, -0.02, -0.03], ["Ge", -0.02, 3.73, 0.0], ["Ge", -3.79, -0.04, -0.06], ["Ge", -0.05, -3.8, 0.01], ["Si", 1.9, 1.95, 2.78], ["Si", 1.89, -1.97, 2.77], ["Si", -1.97, 1.91, -2.79], ["Si", 1.9, 1.91, -2.84], ["Si", -1.99, 1.93, 2.78], ["Si", -1.98, -1.97, 2.77], ["Si", 1.91, -1.98, -2.84], ["Si", -1.97, -1.99, -2.8]]}}}, "notes": {"on all the methods": ["Charges from +1 to −3 were calculated, in a supercell of 48 atoms whose images lie 10.3 Å apart. There, at one mean-value k-point, away from Γ, VASP relaxed 36 defect structures with PBEsol, and then, with r²SCAN, the best at each charge that the defect held. A relaxation stops, often at its first step in the second functional, once it is predicted to gain under 4 meV more in the first or 8 meV in the second (16 after its first step), and that gain is counted. One that runs out of steps may have up to 50 meV left. The size correction (after Kumagai and Oba) uses a static permittivity of 12.4. Of the structures in PBEsol, 20 began from random distortions, at charges of +1, 0 and −1. Where PBEsol left other forms near the best there, the lowest few were relaxed in r²SCAN too. That stage found no clearly lower state that is counted.", "Only the nearest neighbours are listed, so longer bonds may be left out.", "Every value leaves out spin–orbit coupling, which in r²SCAN narrows the host's gap by 0.04 eV (7%). It is strong in the 5d shell of Ir, so any level or spin that involves that shell is less sure.", "The host was relaxed with its symmetry kept. On a coarser k-mesh that both codes took, VASP's gap with the supercell's PAW files differs from our DFT code's in HSE06 by +0.010 eV (+1.1%), and in DD-RSH-CAM by +0.031 eV (+3.5%).", "DD-RSH-CAM's share of exact exchange comes from the electronic permittivity in r²SCAN, and wasn't made self-consistent. Fitted to the screening in the random-phase approximation on r²SCAN's bands, its inverse range is 1.23 Å⁻¹.", "The search can still miss a lower structure. In 91 settled defects of a random sample, twelve further random starting structures at each charge that they held lowered the least energy at some Fermi level by over 0.1 eV in 11, in r²SCAN's first supercell. The median of those falls was 0.4 eV (17% of the gap), and the largest 1.9 eV. Counting unstable charges too, 27 of 424 states fell by over 0.1 eV. This record's values include no such further random structures.", "To scale any error here, 0.1 eV is 11% of this crystal's gap in HSE06. The tests and other runs of ours that the methods' notes cite mostly used earlier builds of the programs."], "on r²SCAN": ["Aligned by the mean electrostatic potential, HSE06's valence-band top lies 0.23 eV below r²SCAN's, and its conduction-band bottom 0.12 eV above r²SCAN's, whose gap is 0.57 eV with the supercell's settings. Unless it is said below, a deep level stays put while those edges move, so its depth changes by that edge's shift.", "With r²SCAN, VASP also relaxed the states that are stable or nearly so in a larger supercell, of 96 atoms whose images lie 13.5 Å apart, and corrected them likewise. That changed their energies by +0.22 eV at +1, +0.27 eV at 0 and +0.30 eV at −1. In that cell they and the perfect crystal were last relaxed with four k-points in place of one, which by itself changed their energies by up to 0.16 eV. The results include those changes, while the structures and the relaxation that follows a capture are the first cell's. Any other charge takes the change of the nearest one that was repeated. Counting from the valence-band top, the first cell alone gave (+1/0) at 0.46 eV; (0/−1) at 0.81 eV. A still larger cell might move the formation energy by up to as much again, either way.", "At a charge of −1, it has 4 Si at 2.30 Å, where Ge had 4 Si at 2.39 Å. At a charge of 0, with one unpaired electron and 44% of the atoms' spin on one Ir, it has 4 Si at 2.31 Å, where Ge had 4 Si at 2.39 Å. At a charge of +1, it has 4 Si at 2.33 Å, where Ge had 4 Si at 2.39 Å.", "These energies put the crystal 8 meV per atom above its competing phases of other formulas, which is within the functional's error, so it is taken as level with them, which narrows the chemical potentials' range or fixes them.", "At a charge of 0 the defect can capture a hole from the valence-band top, which frees 0.50 eV. The atoms then move, by 2.0 amu^½ Å in mass-weighted distance, and give 0.14 eV to phonons, so the emission peaks at 0.36 eV. By the forces that set off that motion, the phonons' mean energy is 32 meV, and so the Huang–Rhys factor is 4.5. That makes the band 0.16 eV wide at half its height in the cold, and 0.22 eV at 300 K. The two states' parabolas cross 0.22 eV up, which is the classical barrier to capture without light. Any error in HSE06's gap passes into these energies. Stiff modes rule the phonons' mean energy, so the Huang–Rhys factor is a lower bound. This isn't the light of a transition within Ir's own d or f shells, which wasn't calculated. In our tests of an earlier version of this method in GaN, emission peaks were 0.15 to 0.9 eV too low, or 4 to 26% of its gap.", "Where Ir has a partly filled d or f shell, its levels are less sure, since r²SCAN misplaces such a shell.", "With the Fermi level at the valence-band top, the formation energy is 6.29 eV at a charge of −3. By these runs that charge is never stable, and in a larger cell the defect may not keep it.", "At a charge of −2, where it isn't stable, the last carriers may be the band's own, which only so small a cell holds near the defect. The level (0/−1) lies inside r²SCAN's own conduction band, and would leave the gap if it moved with that edge to HSE06's. The level (0/−1) lies so near the conduction-band bottom that the charge −1 may not be stable.", "The chemical potentials rest on energies at 0 K in r²SCAN, by our DFT code, of the elements, the host and any competing phases, each relaxed within its symmetry and searched for lower magnetic states in small cells. Those phases were picked from lists of known and predicted crystals by earlier calculations and learned potentials' estimates, so one may have been missed. Unmeasured cells that seem to be only the host with a little of the guest weren't counted."], "on HSE06": ["Our DFT code then relaxed the perfect cell and six of the defect's structures in HSE06, on the same lattice. The perfect cell's atoms hardly moved. The valence-band top and the gap of 0.91 eV are HSE06's by our DFT code for the crystal's own cell, whose atoms were relaxed likewise, but on a k-mesh and with its symmetry kept. That narrowed the gap by 0.01 eV.", "At each structure's end our DFT code searched for a lower electronic state, with the net spin free. The atoms were held in that search, so it can miss a state that is lower only once they have moved. For the states that count it found none more than 0.03 eV lower.", "With r²SCAN, VASP also relaxed the states that are stable or nearly so in a larger supercell, of 96 atoms whose images lie 13.5 Å apart, and corrected them likewise. That changed their energies by +0.22 eV at +1, +0.27 eV at 0 and +0.30 eV at −1. In that cell they and the perfect crystal were last relaxed with four k-points in place of one, which by itself changed their energies by up to 0.16 eV. HSE06 wasn't run in that cell, and its energies at those charges are given the same changes. Any other charge takes the change of the nearest one that was repeated.", "As the Fermi level rises through the gap, the defect's charge goes from +1 to 0, then −1. (+1/0) lies 0.44 eV above the valence-band top and 0.47 eV below the conduction-band bottom. (0/−1) lies 0.76 eV above the valence-band top and 0.15 eV below the conduction-band bottom.", "Counting from the valence-band top, the study from r²SCAN's energies, in HSE06's gap of 0.92 eV on r²SCAN's structure, has (+1/0) at 0.50 eV; (0/−1) at 0.84 eV.", "At a charge of −1, it has 4 Si at 2.30 Å, where Ge had 4 Si at 2.39 Å. At a charge of 0, with one unpaired electron, it has 4 Si at 2.32 Å, where Ge had 4 Si at 2.39 Å. At a charge of +1, it has 4 Si at 2.33 Å, where Ge had 4 Si at 2.39 Å.", "The defect's own relaxation in HSE06 gained 0.00 eV at +1, 0.01 eV at 0, 0.01 eV at −1, 0.01 eV at −2 and 0.01 eV at −3.", "At a charge of +1 the defect can capture an electron from the conduction-band bottom, which frees 0.47 eV. The atoms then move, by 1.9 amu^½ Å in mass-weighted distance, and give 0.13 eV to phonons, so the emission peaks at 0.34 eV. By the forces that set off that motion, the phonons' mean energy is 32 meV, and so the Huang–Rhys factor is 4.1. That makes the band 0.16 eV wide at half its height in the cold, and 0.21 eV at 300 K. The two states' parabolas cross 0.21 eV up, which is the classical barrier to capture without light. Any error in HSE06's gap passes into these energies. Stiff modes rule the phonons' mean energy, so the Huang–Rhys factor is a lower bound. This isn't the light of a transition within Ir's own d or f shells, which wasn't calculated. This hybrid's light, as it's calculated here, wasn't checked against measurement.", "Where Ir has a partly filled d or f shell, its levels are less sure, since its starting structures and spins come from semilocal functionals, and a hybrid too can misplace such a shell."], "on DD-RSH-CAM": ["Our DFT code then relaxed the perfect cell and six of the defect's structures in DD-RSH-CAM, on the same lattice. The perfect cell's atoms hardly moved. The valence-band top and the gap of 0.86 eV are DD-RSH-CAM's by our DFT code for the crystal's own cell, whose atoms were relaxed likewise, but on a k-mesh and with its symmetry kept. That narrowed the gap by 0.03 eV. DD-RSH-CAM's share of exact exchange falls from 100% at short range to 8% at long range, which is the inverse of the crystal's electronic permittivity, and is half way between at 0.4 Å.", "At each structure's end our DFT code searched for a lower electronic state, with the net spin free. The atoms were held in that search, so it can miss a state that is lower only once they have moved. For the states that count it found none more than 0.03 eV lower.", "With r²SCAN, VASP also relaxed the states that are stable or nearly so in a larger supercell, of 96 atoms whose images lie 13.5 Å apart, and corrected them likewise. That changed their energies by +0.22 eV at +1, +0.27 eV at 0 and +0.30 eV at −1. In that cell they and the perfect crystal were last relaxed with four k-points in place of one, which by itself changed their energies by up to 0.16 eV. DD-RSH-CAM wasn't run in that cell, and its energies at those charges are given the same changes. Any other charge takes the change of the nearest one that was repeated.", "As the Fermi level rises through the gap, the defect's charge goes from +1 to 0, then −1. (+1/0) lies 0.44 eV above the valence-band top and 0.42 eV below the conduction-band bottom. (0/−1) lies 0.74 eV above the valence-band top and 0.12 eV below the conduction-band bottom.", "Counting from the valence-band top, the study from r²SCAN's energies, in HSE06's gap of 0.9 eV, has (+1/0) at 0.50 eV; (0/−1) at 0.84 eV. That puts (+1/0) 0.42 eV and (0/−1) 0.08 eV below HSE06's conduction-band bottom.", "At a charge of −1, it has 4 Si at 2.29 Å, where Ge had 4 Si at 2.39 Å. At a charge of 0, with one unpaired electron, it has 4 Si at 2.31 Å, where Ge had 4 Si at 2.39 Å. At a charge of +1, it has 4 Si at 2.31 Å, where Ge had 4 Si at 2.39 Å.", "The defect's own relaxation in DD-RSH-CAM gained 0.01 eV at +1, 0.00 eV at 0, 0.02 eV at −1, 0.02 eV at −2 and 0.01 eV at −3.", "At a charge of 0 the defect can capture a hole from the valence-band top, which frees 0.44 eV. The atoms then move, by 1.9 amu^½ Å in mass-weighted distance, and give 0.13 eV to phonons, so the emission peaks at 0.31 eV. By the forces that set off that motion, the phonons' mean energy is 31 meV, and so the Huang–Rhys factor is 4.2. That makes the band 0.15 eV wide at half its height in the cold, and 0.20 eV at 300 K. The two states' parabolas cross 0.19 eV up, which is the classical barrier to capture without light. Any error in DD-RSH-CAM's gap passes into these energies. Stiff modes rule the phonons' mean energy, so the Huang–Rhys factor is a lower bound. This isn't the light of a transition within Ir's own d or f shells, which wasn't calculated. This hybrid's light, as it's calculated here, wasn't checked against measurement.", "Where Ir has a partly filled d or f shell, its levels are less sure, since its starting structures and spins come from semilocal functionals, and a hybrid too can misplace such a shell."]}, "run_times": ["HSE06 single point, with a search for lower states, in our DFT code, 2 runs (48 atoms): 103 to 125 s each on 8 vCPUs (AMD EPYC, Intel Xeon).", "HSE06 relaxation, with a search for lower states, in our DFT code, 7 runs (48 atoms): 117 to 684 s each on 8 vCPUs (AMD EPYC, Intel Xeon).", "HSE06 band edges of the host in our DFT code, 2 runs (4 atoms): 7 to 33 s each on 16 vCPUs (Intel Xeon).", "HSE06 relaxation of the host's own cell in our DFT code (4 atoms): 11 s on 8 vCPUs (Intel Xeon).", "DD-RSH-CAM single point, with a search for lower states, in our DFT code, 2 runs (48 atoms): 74 to 131 s each on 8 vCPUs (AMD EPYC, Intel Xeon).", "DD-RSH-CAM relaxation, with a search for lower states, in our DFT code, 7 runs (48 atoms): 64 to 1,416 s each on 8 vCPUs (Intel Xeon).", "DD-RSH-CAM band edges of the host in our DFT code, 2 runs (4 atoms): 8 to 38 s each on 16 vCPUs (Intel Xeon).", "DD-RSH-CAM relaxation of the host's own cell in our DFT code (4 atoms): 11 s on 8 vCPUs (AMD EPYC).", "HSE06 single point of a reference in our DFT code, 2 runs (1 to 2 atoms): 16 to 20 s each on 8 vCPUs (AMD EPYC).", "r²SCAN single point, with a search for lower states, in our DFT code, 4 runs (48 atoms): 34 to 95 s each on 8 vCPUs (AMD EPYC, Intel Xeon).", "r²SCAN single point of a reference in our DFT code, 2 runs (1 to 2 atoms): 4 to 5 s each on 8 vCPUs (AMD EPYC).", "G₀W₀ of the host in our DFT code (4 atoms): 7 s on 16 vCPUs (AMD EPYC).", "G₀W₀ of a doped supercell in our DFT code, 2 runs (48 atoms): 159 to 213 s each on 16 vCPUs (Intel Xeon)."]}